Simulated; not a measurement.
{"formula": "Ag2Te2O7", "space_group": "Imma", "property": "Seebeck coefficient against doping and temperature", "of": {"carriers": "electrons"}, "method": {"name": "Boltzmann equation at a constant relaxation time, on r²SCAN's bands with spin–orbit coupling", "program": "The DFT code and BoltzTraP2 26.3.1", "known_error": "In our tests on six undoped semimetals at 300 K, it had the wrong sign in four, and missed the measured coefficients by 9 to 177 μV/K. In later tests with the DFT code on ScAs and WSi₂, whose bands overlap by over 1 eV, it had the right signs, and missed their small coefficients by up to 7 μV/K. In our tests on 18 doped crystals with gaps under 1 eV in r²SCAN, it missed 76 measured coefficients by 24 μV/K in the median, and nine in ten by under 100."}, "notes": ["BoltzTraP2 interpolated the bands from 161 k-points that symmetry leaves distinct, and misses further points near the edges by about 1 meV.", "Each mass is that of one parabolic band with as many electrons and the same conductivity or Seebeck coefficient. Those are of the electrons alone, and count the undoped crystal's own among them.", "The values without an axis are for grains of all orientations side by side.", "While one sign of carrier conducts, the coefficient depends on how the relaxation time changes with energy, and not on its length. The second set of values has scattering in proportion to the density of states, which in doped crystals missed measurements by more, nearly always falling short, and sometimes had the wrong sign. Among undoped semimetals it had the measured sign in CoSi, NbP, NbAs, TaAs and ScAs, but on r²SCAN's bands not in Fe₂VAl.", "Doping only moves the Fermi level in the static crystal's bands, which is crude at 10²¹ per cm³. Phonon drag and polarons are left out, and whether the crystal can be so doped or so heated isn't calculated.", "The remaining notes are on the crystal's structure and ground state.", "r²SCAN puts Cu's and Ag's filled d levels too high, so such a compound's gap is typically 0.8 to 1.5 eV too narrow, and can close."], "caution": "Some of these results are doubtful; see the notes after them.", "values": {"net_doping_per_cm3": [1e+18, 1e+19, 1e+20, 1e+21], "seebeck_coefficient_microvolt_per_K": {"300 K": [-67, -68, -74, -18], "600 K": [-82, -82, -82, -37], "900 K": [-88, -87, -87, -54]}, "seebeck_coefficient_with_scattering_by_density_of_states_microvolt_per_K": {"300 K": [-124, -122, -102, -11], "600 K": [-107, -106, -97, -23], "900 K": [-97, -96, -91, -34]}, "seebeck_coefficient_by_axis_microvolt_per_K": {"a": {"300 K": [-91, -91, -87, -19], "600 K": [-92, -92, -90, -39], "900 K": [-95, -95, -93, -59]}, "b": {"300 K": [-57, -58, -68, -18], "600 K": [-75, -75, -76, -36], "900 K": [-84, -84, -83, -52]}, "c": {"300 K": [-56, -57, -66, -18], "600 K": [-79, -79, -80, -36], "900 K": [-84, -84, -84, -52]}}, "conductivity_over_relaxation_time_1e18_per_ohm_m_s": {"300 K": [5.7, 5.8, 7.0, 43], "600 K": [12, 12, 13, 43], "900 K": [19, 19, 20, 43]}, "conductivity_over_relaxation_time_by_axis_1e18_per_ohm_m_s": {"a": {"300 K": [5.2, 5.3, 6.6, 44], "600 K": [12, 12, 13, 44], "900 K": [18, 18, 20, 44]}, "b": {"300 K": [7.3, 7.4, 8.8, 52], "600 K": [15, 15, 16, 51], "900 K": [23, 23, 24, 51]}, "c": {"300 K": [4.7, 4.8, 5.6, 34], "600 K": [9.6, 9.6, 11, 34], "900 K": [15, 15, 16, 34]}}, "undoped_seebeck_coefficient_microvolt_per_K": {"300 K": -67, "600 K": -81, "900 K": -88}, "undoped_seebeck_coefficient_with_scattering_by_density_of_states_microvolt_per_K": {"300 K": -124, "600 K": -107, "900 K": -97}, "undoped_seebeck_coefficient_by_axis_microvolt_per_K": {"a": {"300 K": -91, "600 K": -92, "900 K": -95}, "b": {"300 K": -57, "600 K": -75, "900 K": -84}, "c": {"300 K": -56, "600 K": -79, "900 K": -84}}, "undoped_conductivity_over_relaxation_time_1e18_per_ohm_m_s": {"300 K": 5.7, "600 K": 12, "900 K": 19}, "undoped_conductivity_over_relaxation_time_by_axis_1e18_per_ohm_m_s": {"a": {"300 K": 5.1, "600 K": 12, "900 K": 18}, "b": {"300 K": 7.3, "600 K": 15, "900 K": 23}, "c": {"300 K": 4.7, "600 K": 9.6, "900 K": 15}}, "undoped_carriers_of_each_sign_per_cm3": {"300 K": 1.3e+20, "600 K": 2.6e+20, "900 K": 4e+20}, "fermi_level_above_the_conduction_band_bottom_eV": {"300 K": [0.06, 0.06, 0.08, 0.43], "600 K": [0.12, 0.12, 0.14, 0.43], "900 K": [0.18, 0.18, 0.19, 0.43]}, "conductivity_mass_in_electron_masses": {"300 K": [0.7, 0.7, 0.69, 0.65], "600 K": [0.66, 0.66, 0.66, 0.66], "900 K": [0.65, 0.65, 0.65, 0.66]}, "seebeck_mass_in_electron_masses": {"300 K": [1.1, 1.1, 1.0, 0.61], "600 K": [0.85, 0.85, 0.83, 0.62], "900 K": [0.74, 0.74, 0.73, 0.63]}, "highest_power_factor_over_relaxation_time_1e10_W_per_m_K2_s": {"300 K": 4.3, "600 K": 9.7, "900 K": 16}, "doping_at_that_power_factor_per_cm3": {"300 K": 2e+20, "600 K": 3e+20, "900 K": 4e+20}, "seebeck_coefficient_at_that_power_factor_microvolt_per_K": {"300 K": -67, "600 K": -75, "900 K": -79}, "overlap_of_these_bands_eV": 0.04}, "structure": {"cell": {"a": 7.299, "b": 10.229, "c": 7.578}, "sites": [["Ag", "4a", 0, 0, 0], ["Ag", "4c", 0.25, 0.25, 0.25], ["Te", "4b", 0, 0, 0.5], ["Te", "4d", 0.25, 0.25, 0.75], ["O", "4e", 0, 0.25, 0.8394], ["O", "8h", 0, 0.0837, 0.2826], ["O", "16j", 0.2023, 0.1205, 0.5731]], "relaxed_in": "r²SCAN", "starting_structure": "a calculated one from the Materials Project"}, "ground_state": {"method": "r²SCAN", "program": "dft", "energy_above_hull_meV_per_atom": 0, "magnetic_order": "none"}, "notes_on_the_results": {"notes": ["The undoped crystal's own electrons and holes change the coefficient by 10 μV/K or more up to 10²⁰ per cm³ at 300 K, up to 10²⁰ at 600 K and up to 10²⁰ at 900 K, and the second set's often at heavier doping and lower temperature too. Those values hang on the overlap, and on giving electrons and holes the same relaxation time. r²SCAN can close a real gap. HSE06 gives these bands a gap of 0.65 eV.", "The bands have an overlap of 0.04 eV, against a gap or overlap of under 0.05 eV without spin–orbit coupling. A narrow gap or an overlap can change much with the method, and these results with it.", "Within 0.3 eV of their bottom, the conduction bands have minima at a point near k = (0.03, 0, 0.23) (2 valleys). Here k is in the reciprocal axes of the conventional cell. Valleys with a barrier of under 15 meV between them count as one.", "If the real crystal has a gap, even HSE06 may leave it too narrow or closed, since the structure was relaxed without one, which can move the bonds that set it.", "The undoped values hang on the overlap, and the coefficient above all on the assumption that electrons and holes have the same relaxation time.", "The highest power factor is sought among the dopings of 10¹⁷ to 10²¹ per cm³ that give the coefficient the carriers' own sign, and leave the Fermi level within 0.5 eV of the overlap. At 300, 600 and 900 K its coefficient is under 100 μV/K in size, so the carriers' own conduction of heat would leave a poor thermoelectric.", "The remaining notes are on the crystal's structure and ground state.", "Spin–orbit coupling takes the ground state's density of states at the Fermi level from 0.09 to 0.04 per eV per atom."]}, "run_times": {"this_property": ["r²SCAN+SOC single point with band energies, 4 runs (22 atoms, 192 k-points): from 35 s (bands at 10 k-points) to 76 s (bands at 80 k-points) on 16 vCPUs (AMD EPYC), summing to 3.4 min.", "BoltzTraP2, band interpolation and Boltzmann transport (22 atoms, 11 bands, 161 irreducible k-points): 8 s on 4 vCPUs (Intel Xeon).", "BoltzTraP2, band interpolation and search for valleys (22 atoms, 11 bands, 161 irreducible k-points): 5 s on 4 vCPUs (Intel Xeon).", "Together these used 56 vCPU-minutes."]}}